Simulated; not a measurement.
{"formula": "BaCuSi2O6", "space_group": "I4_1/acd", "property": "Bader charges", "method": {"name": "r²SCAN+U (U = 3 eV on Cu), with Bader's analysis of the density", "program": "our DFT code", "known_error": "In our tests on over 100 crystals, our DFT code's and VASP's mean charges of an element differed by 0.01 e in the median, and by about 0.3 e at most, in perchlorates, where our DFT code's match a calculation with all the electrons."}, "notes": ["Sites are numbered by element in the order of the structure's list, and are given only where an element's atoms differ by 0.05 e or more.", "A Bader charge is not an oxidation state: in a salt it's usually smaller, and in an alloy it also counts how the atoms share the space.", "Our own script averages the atoms' charges, and gives any maximum of the density on a bond between two like atoms of a non-metal or metalloid to those atoms.", "The remaining notes are on the crystal's structure and ground state.", "In our tests on ten oxides and oxychlorides of divalent Cu, the gap in r²SCAN with a U missed measured ones by 0.4 eV on average, and was from 1.0 too narrow to 0.4 too wide.", "r²SCAN+U can choose the wrong magnetic order, or give one to a crystal that really has none."], "caution": "The crystal's structure or ground state is in some doubt; see the notes after the results.", "values": {"mean_charges_e": {"Ba": 1.7, "Cu": 1.19, "Si": 3.32, "O": -1.59}, "charges_of_unlike_sites_e": {"O1": -1.53, "O2": -1.53, "O3": -1.7}, "mean_basin_volumes_Å3": {"Ba": 24.9, "Cu": 12.1, "Si": 2.8, "O": 16.1}}, "structure": {"origin_choice": 2, "cell": {"a": 9.977, "c": 22.537}, "sites": [["Ba", "16e", 0.2364, 0, 0.25], ["Cu", "16d", 0, 0.25, 0.0655], ["Si", "32g", 0.0014, 0.026, 0.8746], ["O", "32g", 0.0329, 0.0591, 0.0667], ["O", "32g", 0.0352, 0.0578, 0.6846], ["O", "32g", 0.1267, 0.1223, 0.3576]], "relaxed_in": "r²SCAN+U (U = 3 eV on Cu)", "starting_structure": "a measured one from the Crystallography Open Database"}, "ground_state": {"method": "r²SCAN+U", "program": "our DFT code", "energy_above_hull_meV_per_atom": 0, "magnetic_order": "antiferromagnetic"}, "notes_on_the_results": {"notes": ["The remaining notes are on the crystal's structure and ground state.", "In rougher runs, whose k-points may differ, another magnetic order lies only 1.7 meV per Cu above the one that is given, and has a gap in r²SCAN+U that is about 0.3 eV narrower."]}, "run_times": {"this_property": ["Our DFT code, r²SCAN+U single point with Bader charges (80 atoms, 32 k-points, spin-polarised): 3.7 min on 16 vCPUs (AMD EPYC)."]}}